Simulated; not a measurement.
{"formula": "Ni", "space_group": "P6_3/mmc", "property": "optical response and colour of a metal", "method": {"name": "r²SCAN", "program": "dft", "known_error": "In our tests on 21 metals, its reflectance near 633 nm missed the measured one by 4 percentage points in the median, but by 19 to 28 in copper, TiN and AuAl₂, and in an earlier test by 38 in VN."}, "notes": ["The spectrum is that of independent particles, without local fields or spin–orbit coupling. The free electrons' damping isn't calculated, but taken as 0.1 eV. The transitions between bands are smeared by 0.1 eV, and their lifetimes, which would smooth peaks and dips, are left out.", "A reflectance is a flat surface's at normal incidence, and the colour is that of its mirror reflection in daylight. They and ε are means over polarisations. The film is free-standing and has that mean ε, and the sunlight is AM1.5G. The sphere is far smaller than the wavelength, and a value for a range is a mean over photon energy.", "These are the figures of the magnetic order that is given, and can change much with that order. The plasma energy and colour can be far off if the moments are false.", "The lowest plasmon is taken as the first energy at which ε₁ rises through zero with an ε₂ under 2, or under 5 if that zero is sharp.", "The remaining notes are on the crystal's structure and ground state.", "A crystal with this formula and space group has been made, but this one began from another, predicted structure, and needn't have the same arrangement of atoms.", "r²SCAN can give a metal moments that are too large, or that the real one lacks, and can choose the wrong order."], "caution": "The crystal's structure or ground state is in some doubt; see the notes after the results.", "structure": {"cell": {"a": 2.458, "c": 8.069}, "sites": [["Ni", "2a", 0, 0, 0], ["Ni", "2c", "1/3", "2/3", 0.25]], "relaxed_in": "r²SCAN", "starting_structure": "a calculated one from the Alexandria database"}, "values": {"unscreened_plasma_energy_of_free_electrons_eV": 6.79, "least_unscreened_plasma_energy_over_polarisations_eV": 6.24, "polarisation_of_plasmon_and_onset": "across c", "lowest_plasmon_eV": null, "interband_onset_eV": null, "reflectance_percent": {"450 nm": 71, "550 nm": 69, "633 nm": 71, "650 nm": 70}, "permittivity_at_633_nm": {"ε1": -16, "ε2": 25}, "interband_ε2": {"0.5 eV": 70, "0.75 eV": 49, "1 eV": 42, "1.25 eV": 39, "1.5 eV": 29, "2 eV": 24, "3 eV": 9.4, "5 eV": 3.8}, "plasmonic_quality_−ε1/ε2_at_633_nm": 0.62, "colour_CIELAB": {"L*": 87, "a*": 2, "b*": -1, "C*": 2}, "sunlight_absorbed_by_an_opaque_piece_percent": 26, "daylight_through_a_10_nm_film_percent": 18, "width_of_hyperbolic_range_eV": 0.0, "absorption_of_a_small_sphere_in_water_um2_per_um3": {"400 to 700 nm": 12, "700 to 1350 nm": 3.3}, "mean_interband_ε2_from_800_to_2500_nm": 44}, "measured": ["Measured on Ni (Fm-3m): plasma energy 4.9 eV.", "Measured on Ni (Fm-3m): plasma energy 4.88 eV (Drude fit by eye to infrared optical constants)."], "ground_state": {"method": "r²SCAN", "program": "dft", "energy_above_hull_meV_per_atom": 17, "magnetic_order": "ferromagnetic"}, "notes_on_the_results": {"notes": ["The free electrons' plasma energy is 6.79 eV (7.1 across c and 6.2 along c). The plasmon is given for light polarised across c, where the crystal conducts best. That polarisation's ε₁ first rises through zero at 5.13 eV, but with an ε₂ of 4.3 that is too damped to count as a plasmon. With such a loss a zero counts only if its width is under a fifth of its energy, and this one's width is 1.69 eV. That polarisation has no plasmon up to 24 eV.", "Up to 8 eV, the mean ε₂ of the transitions between bands has a local peak of 9.2 at 6.1 eV. For light polarised across c, the ε₂ of the transitions between bands is already over 1 at 0.3 eV, the lowest energy that is looked at, so no onset is given.", "Between 0.5 and 5 eV, a small sphere of it in water absorbs with its most prominent peak at 4.66 eV, where its cross-section for each volume is 109 μm² per μm³ and ε is −2.2 + 4.1i. The sphere's plasmon needs ε₁ near −3.5 and a small ε₂.", "From 5.06 eV to 5.12 eV, ε₁ is negative for one polarisation and positive for another, and that is the widest of several such stretches. But to count as hyperbolic it has to be larger in size than ε₂ in both, and no such range is 0.05 eV wide. Within that stretch it comes nearest at 5.09 eV, where ε is −0.23 + 4.1i across c and 0.26 + 4.2i along c.", "The remaining notes are on the crystal's structure and ground state.", "Another structure of this formula, a measured one (COD 9013024) in space group Fm-3m, lies 17 meV per atom below the crystal."]}, "run_times": {"this_property": ["r²SCAN single point with independent-particle optics (4 atoms, 6,561 k-points, 35 empty bands, k·p interpolation between the k-points, spin-polarised): 35 min on 4 vCPUs (AMD EPYC)."]}}